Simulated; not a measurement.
{"formula": "Rb3RhF6", "space_group": "C2/m", "property": "orbital make-up of the electronic states", "method": {"name": "r²SCAN, with Löwdin's projections of the states", "program": "our DFT code", "known_error": "In our tests on 61 crystals, our DFT code and VASP agreed within 0.05 eV on a centre and 1 point on a share nine times in ten, but another choice of orbitals often changes a share by 10 to 60% of itself, and typically moves a centre by 0.1 eV, or by 0.3 for an early metal's d and 0.7 for a metal's p."}, "notes": ["Our DFT code projects the states on free atoms' orbitals, made orthogonal by Löwdin's method, and our own script averages over energy, so counts and shares are approximate.", "A shell's centre is the mean energy of the middle 80% of its filled states, over all its element's atoms, and its marks are the means around their 10% and 90% points. Its count includes its share of the bonds, so a formally empty shell has one too.", "What a shell has below the lowest energy that is counted, as in the 2s bands of N, O and F, is left out, so its count can be short.", "Energies are from the valence-band top, and states are counted down to −12 eV, or −17 for Rb 4p. A shell may have gaps between its marks, so its centre is a mean and needn't be a level. Weight in a distant band can pull a mark far out, and the centre too.", "The shares of the highest filled and the lowest empty state are means over any states that are degenerate with them. Those within 0.3 eV can differ, since a flatter band nearby can outweigh that state.", "The rest of the states lies in shells that aren't named, such as most elements' outer s, or in no orbital, as between the atoms. Most metals' empty p shells aren't projected on, so their neighbours' counts and shares take in part of that weight.", "These states are calculated without spin–orbit coupling, which would split Rb 4p.", "The remaining notes are on the crystal's structure and ground state.", "In our tests on compounds of Rh, Ir, Pd, Pt or Au with oxygen or a halogen, the gap in r²SCAN was typically 30 to 50% narrower than HSE06's, which may itself be too wide."], "caution": "The crystal's structure or ground state is in some doubt; see the notes after the results.", "values": {"filled_shells": {"Rb 4p": {"electrons_per_atom": 6.0, "centre_eV": -9.8, "lower_mark_eV": -10.0, "upper_mark_eV": -9.4}, "Rh 4d": {"electrons_per_atom": 7.1, "centre_eV": -1.74, "lower_mark_eV": -5.6, "upper_mark_eV": 0.0}, "F 2p": {"electrons_per_atom": 5.7, "centre_eV": -3.98, "lower_mark_eV": -5.4, "upper_mark_eV": -2.8}}, "shares_within_0.3_eV_of_the_valence_band_top_percent": {"Rh 4d": 74, "F 2p": 24, "the rest": 2}, "shares_within_0.3_eV_of_the_conduction_band_bottom_percent": {"Rh 4d": 66, "F 2p": 28, "the rest": 6}, "shares_of_the_highest_filled_state_percent": {"Rh 4d": 74, "F 2p": 25, "the rest": 1}, "shares_of_the_lowest_empty_state_percent": {"Rh 4d": 66, "F 2p": 26, "the rest": 8}}, "structure": {"cell": {"a": 10.83, "b": 6.24, "c": 6.607, "beta": 123.21}, "sites": [["Rb", "2a", 0, 0, 0], ["Rb", "4i", 0.2388, 0, 0.7312], ["Rh", "2d", 0, 0.5, 0.5], ["F", "4i", 0.2942, 0, 0.2094], ["F", "8j", 0.0516, 0.2763, 0.3444]], "relaxed_in": "r²SCAN", "starting_structure": "a calculated one from the Alexandria database"}, "ground_state": {"method": "r²SCAN", "program": "our DFT code", "energy_above_hull_meV_per_atom": 0, "magnetic_order": "none"}, "notes_on_the_results": {"notes": ["The highest energy at which Rb 4p holds most of the states is −9.47 eV, and the next band begins 3.60 eV above that.", "The remaining notes are on the crystal's structure and ground state.", "The crystal's relaxation moved far from the starting structure.", "The crystal's relaxation began in space group P-1 with 10 atoms in the primitive cell, and ended within 0.03 Å of the higher symmetry of space group C2/m."]}, "run_times": {"this_property": ["Our DFT code, r²SCAN single point with density of states (10 atoms, 5×5×5 k-mesh, 1,210-point k-mesh for the density of states): 32 s on 16 vCPUs (Intel Xeon)."]}}